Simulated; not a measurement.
{"material": "amorphous Sc₀.₇Mg₀.₃O₁.₃₅ on 4H-SiC", "family": "amorphous insulators on GaN and silicon carbide", "design": {"channel": "4H-SiC", "host": "Sc", "guest": "Mg", "share": 0.3, "nitrogen": 0}, "what": "one cell of amorphous Sc₀.₇Mg₀.₃O₁.₃₅", "formula": "Mg14Sc34O65", "method": "Quenched from the melt with the learned potential PET-MAD, which also gave the vibrations, and relaxed with its cell in r²SCAN (our DFT code). The gap with vibrations is from one snapshot, so its difference from the gap at rest is noisy. A gap is at Γ. It passes over one filled level for every 20 anions, and up to as many empty ones that are spread over fewer than ten atoms. Our DFT code is version 0.2.0, and VASP is version 6.6.1, in our patched build r10. PET-MAD gives forces in two ways, as the gradient of its energy and by a quicker direct prediction, which needn't agree with it. This cell was quenched with the gradient, and the glasses in the method's own check against measurements with the direct forces. The optical permittivity is from r²SCAN in VASP.", "check_against_measurements": {"summary": "Barriers for holes were compared with 18 photoemission values from three groups, mostly of simple oxides on GaN. A change of insulator within one group's values was 0.63 eV off, against 1.03 eV for predicting no change, but among the metal oxides alone it was hardly better than predicting no change. Barriers for electrons failed the same check (1.6 eV off, no better than no change), and oxynitrides, the interface's own dipole and the other properties are unchecked.", "properties": {"barrier for holes": {"bar": "missed, with an error in a change of 0.63 eV, where 0.5 was allowed and predicting no change gives 1.03", "least_change_taken_as_resolved": "0.65 eV"}}, "failed": {"barrier for electrons": "an error in a change of 1.63 eV, against a bar of 0.50 and 1.60 for predicting no change"}}, "known_limit": "Against 12 measured cases on GaN and SiC, ten of this method's conduction edges were within about 0.8 eV, as often high as low. MgO's was about 3 eV too low, and that of an oxide of Al and Ti 1.5 eV too high. So a change in the barrier for electrons between insulators was no better than predicting none.", "caveats": ["By our own rule, a cell is partly crystallised if its cations' strongest Bragg peak is over half a perfect crystal's. Glassy ones have 0.15 to 0.4 of it, and some lie between.", "The hybrid's gaps of these glasses can miss those of real films by about 2 eV either way. Silica's is 9.9 eV against a measured 8.9 (Afanas'ev and Stesmans, 2000), and MgO's barriers on GaN are 2.3 eV for holes and 0.1 for electrons, against a measured 1.2 and 2.8 (Supardan and colleagues, 2019)."], "quench_ps": 14.4, "partly_crystallised": false, "density_g_cm3": 3.44, "optical_permittivity_zz": 3.764, "gap_ev": {"r2scan": 4.251, "hse06": 5.299, "dielectric_dependent_pbe0": 6.186, "dielectric_dependent_pbe0_with_vibrations": 5.916}, "cations": {"Mg": {"anions_around": 4.929, "median_bond_angstrom": 2.05}, "Sc": {"anions_around": 5.647, "median_bond_angstrom": 2.095}}, "largest_force_left_ev_angstrom": 0.05, "structure_from_learned_potential": {"lattice_angstrom": [[11.189, 0.0, 0.0], [0.0, 11.189, 0.0], [0.0, 0.0, 11.189]], "sites_fractional": [["O", 0.1582, 0.8647, 0.6528], ["O", 0.9336, 0.056, 0.3069], ["Sc", 0.0679, 0.7524, 0.7494], ["Sc", 0.2958, 0.9689, 0.7889], ["Mg", 0.2757, 0.8261, 0.5249], ["O", 0.409, 0.5839, 0.6592], ["O", 0.764, 0.5255, 0.9005], ["Sc", 0.4546, 0.4649, 0.7877], ["Sc", 0.725, 0.655, 0.7554], ["O", 0.0513, 0.2, 0.5398], ["Mg", 0.3827, 0.932, 0.0573], ["O", 0.7791, 0.615, 0.5881], ["O", 0.5266, 0.2982, 0.7961], ["Mg", 0.7816, 0.1216, 0.9152], ["Sc", 0.0861, 0.0195, 0.5854], ["Mg", 0.0627, 0.0812, 0.8428], ["Sc", 0.5459, 0.8979, 0.5872], ["O", 0.3215, 0.2242, 0.5293], ["Sc", 0.69, 0.4592, 0.5452], ["O", 0.9485, 0.5936, 0.3909], ["O", 0.4018, 0.6545, 0.2423], ["O", 0.5135, 0.0641, 0.5084], ["Sc", 0.6974, 0.3656, 0.8405], ["Sc", 0.4879, 0.1717, 0.9245], ["O", 0.7903, 0.1116, 0.5069], ["O", 0.5801, 0.7435, 0.1273], ["O", 0.9518, 0.06, 0.7054], ["Mg", 0.8862, 0.2151, 0.6372], ["O", 0.5282, 0.0214, 0.0152], ["O", 0.5897, 0.2983, 0.5394], ["O", 0.821, 0.6358, 0.1265], ["O", 0.8291, 0.2651, 0.8014], ["Sc", 0.8979, 0.8386, 0.9222], ["O", 0.1131, 0.0031, 0.1614], ["O", 0.0439, 0.3478, 0.3434], ["Sc", 0.6085, 0.8919, 0.903], ["Sc", 0.8044, 0.9525, 0.3993], ["O", 0.7176, 0.8743, 0.5393], ["O", 0.1057, 0.2564, 0.8283], ["O", 0.9437, 0.8493, 0.1015], ["O", 0.5718, 0.5389, 0.4285], ["O", 0.5125, 0.5971, 0.9038], ["Mg", 0.0456, 0.3935, 0.1754], ["Sc", 0.163, 0.6128, 0.9745], ["O", 0.6556, 0.9329, 0.2794], ["O", 0.3982, 0.9431, 0.2342], ["O", 0.4667, 0.8044, 0.4566], ["Sc", 0.7532, 0.8188, 0.1519], ["Sc", 0.0859, 0.9433, 0.3269], ["Sc", 0.2242, 0.6395, 0.2834], ["Sc", 0.2229, 0.3545, 0.9407], ["O", 0.2211, 0.9774, 0.4401], ["Sc", 0.2224, 0.5593, 0.6356], ["O", 0.4293, 0.822, 0.927], ["O", 0.9961, 0.6863, 0.9216], ["O", 0.2496, 0.7501, 0.0689], ["O", 0.6643, 0.24, 0.9944], ["Mg", 0.213, 0.1346, 0.1022], ["Mg", 0.9151, 0.2182, 0.3924], ["O", 0.2685, 0.6491, 0.4704], ["Mg", 0.9832, 0.2928, 0.9487], ["O", 0.4453, 0.0756, 0.7726], ["O", 0.5947, 0.7835, 0.7386], ["Sc", 0.4229, 0.7232, 0.7785], ["O", 0.7606, 0.9915, 0.0691], ["O", 0.5201, 0.172, 0.2732], ["O", 0.3423, 0.4109, 0.2991], ["O", 0.634, 0.4875, 0.7137], ["O", 0.2901, 0.3937, 0.7587], ["Sc", 0.4106, 0.6646, 0.0465], ["O", 0.2572, 0.0129, 0.9684], ["Sc", 0.4947, 0.5038, 0.2775], ["Sc", 0.9108, 0.5438, 0.9967], ["Sc", 0.3732, 0.0674, 0.3695], ["Sc", 0.9597, 0.6851, 0.2372], ["O", 0.2249, 0.6639, 0.7998], ["O", 0.3613, 0.2454, 0.0256], ["Mg", 0.6154, 0.061, 0.1614], ["Sc", 0.6415, 0.1844, 0.4186], ["O", 0.8878, 0.379, 0.0829], ["Mg", 0.137, 0.8842, 0.0352], ["O", 0.759, 0.2466, 0.2897], ["Mg", 0.3951, 0.2732, 0.1957], ["O", 0.8771, 0.7891, 0.7322], ["O", 0.7228, 0.995, 0.8097], ["O", 0.1137, 0.7726, 0.3012], ["Mg", 0.662, 0.6088, 0.0292], ["Sc", 0.9956, 0.4582, 0.4899], ["O", 0.7308, 0.7667, 0.9444], ["Sc", 0.8213, 0.9504, 0.6655], ["O", 0.1653, 0.4156, 0.5457], ["O", 0.1238, 0.2787, 0.0739], ["Sc", 0.2197, 0.3081, 0.398], ["O", 0.2001, 0.0888, 0.7105], ["O", 0.8505, 0.3624, 0.5297], ["Sc", 0.1822, 0.2665, 0.666], ["O", 0.2694, 0.1776, 0.2756], ["Sc", 0.9329, 0.0346, 0.1267], ["O", 0.9461, 0.1206, 0.9734], ["O", 0.601, 0.4643, 0.1409], ["O", 0.31, 0.5136, 0.0013], ["Sc", 0.5092, 0.8185, 0.2822], ["Sc", 0.4671, 0.1975, 0.631], ["Mg", 0.4454, 0.635, 0.4983], ["O", 0.0439, 0.6228, 0.6144], ["O", 0.0625, 0.9034, 0.8756], ["O", 0.0909, 0.5678, 0.1677], ["Sc", 0.9024, 0.7181, 0.5147], ["O", 0.0664, 0.4632, 0.9398], ["O", 0.384, 0.8574, 0.6682], ["O", 0.9609, 0.9038, 0.5006], ["O", 0.8423, 0.7948, 0.3194], ["Sc", 0.7259, 0.3343, 0.1412]]}, "structure_after_r2scan": {"lattice_angstrom": [[11.246, -0.231, -0.149], [-0.231, 11.452, -0.107], [-0.149, -0.107, 10.911]], "sites_fractional": [["O", 0.1573, 0.8751, 0.6625], ["O", 0.9396, 0.0453, 0.3054], ["Sc", 0.0675, 0.7558, 0.7523], ["Sc", 0.2947, 0.9776, 0.7811], ["Mg", 0.269, 0.8299, 0.528], ["O", 0.4043, 0.5909, 0.6583], ["O", 0.7611, 0.5216, 0.8981], ["Sc", 0.4559, 0.47, 0.7799], ["Sc", 0.7138, 0.6558, 0.7568], ["O", 0.0501, 0.1979, 0.5366], ["Mg", 0.3936, 0.942, 0.0591], ["O", 0.7724, 0.6178, 0.5868], ["O", 0.5216, 0.3034, 0.7916], ["Mg", 0.7847, 0.1284, 0.8937], ["Sc", 0.0806, 0.0231, 0.5857], ["Mg", 0.059, 0.0828, 0.8466], ["Sc", 0.5448, 0.9101, 0.6032], ["O", 0.3201, 0.2351, 0.5365], ["Sc", 0.688, 0.462, 0.5358], ["O", 0.9395, 0.5858, 0.3879], ["O", 0.4026, 0.6566, 0.253], ["O", 0.5118, 0.0674, 0.5076], ["Sc", 0.6975, 0.3649, 0.8267], ["Sc", 0.4913, 0.1758, 0.9228], ["O", 0.7958, 0.1158, 0.4914], ["O", 0.5854, 0.7241, 0.1427], ["O", 0.9461, 0.0644, 0.7066], ["Mg", 0.8856, 0.2138, 0.6285], ["O", 0.5357, 0.032, 0.0172], ["O", 0.5965, 0.2966, 0.5327], ["O", 0.8232, 0.6318, 0.1202], ["O", 0.8308, 0.2709, 0.7912], ["Sc", 0.8985, 0.8154, 0.9359], ["O", 0.1116, 0.0066, 0.1495], ["O", 0.0446, 0.342, 0.3382], ["Sc", 0.6197, 0.899, 0.9134], ["Sc", 0.8062, 0.9483, 0.4044], ["O", 0.7086, 0.8886, 0.5432], ["O", 0.1103, 0.2553, 0.8329], ["O", 0.9378, 0.8453, 0.1183], ["O", 0.5643, 0.5415, 0.4296], ["O", 0.5091, 0.5969, 0.9057], ["Mg", 0.0511, 0.3988, 0.1731], ["Sc", 0.1654, 0.6102, 0.9756], ["O", 0.662, 0.9316, 0.276], ["O", 0.3972, 0.9312, 0.2382], ["O", 0.4684, 0.8096, 0.4649], ["Sc", 0.7505, 0.8104, 0.1583], ["Sc", 0.0904, 0.9474, 0.3159], ["Sc", 0.2218, 0.6615, 0.2709], ["Sc", 0.2294, 0.3592, 0.9479], ["O", 0.2199, 0.9793, 0.4431], ["Sc", 0.218, 0.567, 0.6319], ["O", 0.4417, 0.8196, 0.9442], ["O", 0.0036, 0.6813, 0.9268], ["O", 0.2467, 0.7483, 0.0825], ["O", 0.6698, 0.2425, 0.9787], ["Mg", 0.214, 0.1394, 0.0974], ["Mg", 0.9204, 0.2071, 0.3821], ["O", 0.2617, 0.6575, 0.4691], ["Mg", 0.9861, 0.2946, 0.9464], ["O", 0.4466, 0.0807, 0.7662], ["O", 0.5914, 0.7841, 0.7408], ["Sc", 0.4217, 0.7278, 0.7833], ["O", 0.7589, 0.9738, 0.0555], ["O", 0.5178, 0.1592, 0.2725], ["O", 0.3535, 0.3997, 0.3011], ["O", 0.6284, 0.4883, 0.7058], ["O", 0.2876, 0.403, 0.7668], ["Sc", 0.4145, 0.6715, 0.0536], ["O", 0.2644, 0.0082, 0.9659], ["Sc", 0.4929, 0.5069, 0.2705], ["Sc", 0.9127, 0.5372, 0.9953], ["Sc", 0.376, 0.0615, 0.3653], ["Sc", 0.9555, 0.6846, 0.2399], ["O", 0.2251, 0.6736, 0.8044], ["O", 0.364, 0.245, 0.0243], ["Mg", 0.6377, 0.0681, 0.1647], ["Sc", 0.6435, 0.1764, 0.4164], ["O", 0.8918, 0.3796, 0.0817], ["Mg", 0.1468, 0.8839, 0.0321], ["O", 0.754, 0.2086, 0.2567], ["Mg", 0.4042, 0.2658, 0.2005], ["O", 0.8726, 0.78, 0.7422], ["O", 0.7082, 0.9997, 0.7955], ["O", 0.1067, 0.779, 0.3079], ["Mg", 0.661, 0.5988, 0.0309], ["Sc", 0.9949, 0.4522, 0.4792], ["O", 0.7245, 0.7607, 0.9469], ["Sc", 0.8261, 0.9369, 0.6748], ["O", 0.1631, 0.418, 0.5461], ["O", 0.1302, 0.2831, 0.0795], ["Sc", 0.2245, 0.3065, 0.395], ["O", 0.1966, 0.0955, 0.7121], ["O", 0.8478, 0.3629, 0.5197], ["Sc", 0.1831, 0.2718, 0.6679], ["O", 0.272, 0.1718, 0.2756], ["Sc", 0.9294, 0.0292, 0.1188], ["O", 0.9407, 0.1288, 0.9746], ["O", 0.6065, 0.4519, 0.1452], ["O", 0.3092, 0.5202, 0.0197], ["Sc", 0.5136, 0.8185, 0.292], ["Sc", 0.4696, 0.2031, 0.6275], ["Mg", 0.4393, 0.641, 0.4926], ["O", 0.0444, 0.63, 0.6149], ["O", 0.0454, 0.9082, 0.8859], ["O", 0.0862, 0.5725, 0.1699], ["Sc", 0.9001, 0.7107, 0.5121], ["O", 0.0682, 0.4613, 0.9404], ["O", 0.3813, 0.8596, 0.6754], ["O", 0.95, 0.8982, 0.5177], ["O", 0.8345, 0.7832, 0.331], ["Sc", 0.7302, 0.33, 0.1327]]}, "run_times": ["r²SCAN and HSE06 on the channel's crystal in our DFT code (8 atoms): 8 s on 16 vCPUs (Intel Xeon).", "melt and quench of the insulator on the channel with PET-MAD, 10 runs (281 atoms): 958 to 2,313 s each on 16 vCPUs (AMD EPYC, Intel Xeon).", "r²SCAN relaxation of the stack in our DFT code, 10 runs (377 atoms): 169 to 602 s each on 16 vCPUs (AMD EPYC, Intel Xeon).", "melt, quench and vibrations of the glass with PET-MAD, on its energy's gradient, 6 runs (113 atoms): 3,272 to 5,153 s each on 4 vCPUs (AMD EPYC, Intel Xeon).", "r²SCAN relaxation of the glass in our DFT code, 6 runs (113 atoms): 91 to 219 s each on 16 vCPUs (AMD EPYC).", "levels of the glass in our DFT code, once with HSE06 and twice with dielectric-dependent PBE0, 6 runs (113 atoms): 243 to 772 s each on 16 vCPUs (AMD EPYC, Intel Xeon)."]}